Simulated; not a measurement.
{"formula": "Ag2GaSe3", "space_group": "Cc", "property": "orbital make-up of the electronic states", "method": {"name": "r²SCAN+rVV10, with Löwdin's projections of the states", "program": "our DFT code", "known_error": "In our tests on 61 crystals, our DFT code and VASP agreed within 0.05 eV on a centre and 1 point on a share nine times in ten, but another choice of orbitals often changes a share by 10 to 60% of itself, and typically moves a centre by 0.1 eV, or by 0.3 for an early metal's d and 0.7 for a metal's p."}, "notes": ["Our DFT code projects the states on free atoms' orbitals, made orthogonal by Löwdin's method, and our own script averages over energy, so counts and shares are approximate.", "A shell's centre is the mean energy of the middle 80% of its filled states, over all its element's atoms, and its marks are the means around their 10% and 90% points. Its count includes its share of the bonds, so a formally empty shell has one too.", "Energies are from the Fermi level, and states are counted down to −12 eV, or −17 for Ga 4s, Ga 4p and Se 4p. A shell may have gaps between its marks, so its centre is a mean and needn't be a level. Weight in a distant band can pull a mark far out, and the centre too.", "Densities of states are of both spins, and are converged to about 5%, except beside narrow peaks and in dips. Those at the Fermi level are averaged over about 0.1 eV, so beside a steep edge they take in its tail.", "The rest of the states lies in shells that aren't named, such as most elements' outer s, or in no orbital, as between the atoms. Most metals' empty p shells aren't projected on, so their neighbours' counts and shares take in part of that weight.", "These states are calculated without spin–orbit coupling, which would split Se 4p."], "values": {"filled_shells": {"Ag 4d": {"electrons_per_atom": 9.7, "centre_eV": -3.64, "lower_mark_eV": -4.6, "upper_mark_eV": -1.7}, "Ga 4s": {"electrons_per_atom": 1.0, "centre_eV": -7.49, "lower_mark_eV": -13.7, "upper_mark_eV": -3.9}, "Ga 4p": {"electrons_per_atom": 1.7, "centre_eV": null, "lower_mark_eV": null, "upper_mark_eV": -1.6}, "Se 4p": {"electrons_per_atom": 4.6, "centre_eV": -2.8, "lower_mark_eV": -5.3, "upper_mark_eV": -0.5}}, "states_at_the_fermi_level_per_eV_per_atom": 0.57, "mean_states_per_eV_per_atom_in_ranges_from_the_fermi_level": {"−1.5 to 0 eV": 0.73, "−0.3 to 0 eV": 0.56, "0 to 0.3 eV": 0.48, "0 to 1.5 eV": 0.11}, "shares_at_the_fermi_level_percent": {"Se 4p": 72, "Ag 4d": 23, "Ga 4p": 1, "the rest": 3}, "states_at_the_fermi_level_per_eV_per_atom_of_its_element": {"Ag 4d": 0.4, "Ga 4s": 0.008, "Ga 4p": 0.04, "Se 4p": 0.83}}, "structure": {"cell": {"a": 7.084, "b": 12.651, "c": 6.962, "beta": 107.54}, "sites": [["Ag", "4a", -0.0056, 0.0886, -0.0032], ["Ag", "4a", 0, 0.2545, 0.5], ["Ga", "4a", 0.0125, 0.4206, 0.0111], ["Se", "4a", 0.3653, 0.4171, 0.1116], ["Se", "4a", 0.3824, 0.2365, 0.6136], ["Se", "4a", 0.3848, 0.0741, 0.1435]], "relaxed_in": "r²SCAN+rVV10", "starting_structure": "a calculated one from the Open Quantum Materials Database"}, "ground_state": {"method": "r²SCAN+rVV10", "program": "our DFT code", "energy_above_hull_meV_per_atom": 70, "magnetic_order": "none"}, "notes_on_the_results": {"notes": ["Part of Ga 4p lies far down, among the s bands, which pull its lower mark down to −13.0 eV, and can pull its centre too, which comes out at −5.86 eV, so neither is given as a value.", "Within 1.5 eV of the Fermi level the density of states, per eV and atom and averaged over about 0.1 eV, is highest (0.88) at −1.15 eV. It stays above half of that from −2.48 to +0.18 eV, which reaches beyond those 1.5 eV. Unaveraged, it is under 0.002, as in a gap or a very light band, from about +0.53 to +1.53 eV."]}, "run_times": {"this_property": ["Our DFT code, r²SCAN+rVV10 single point with density of states (12 atoms, 6×6×6 k-mesh, 1,210-point k-mesh for the density of states): 1.9 min on 16 vCPUs (AMD EPYC)."]}}